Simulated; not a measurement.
{"formula": "Ba3Ag2Sn4", "space_group": "C2/m", "property": "optical response and colour of a metal", "method": {"name": "r²SCAN", "program": "dft", "known_error": "In our tests on 21 metals, its reflectance near 633 nm missed the measured one by 4 percentage points in the median, but by 19 to 28 in copper, TiN and AuAl₂, and in an earlier test by 38 in VN."}, "notes": ["The spectrum is that of independent particles, without local fields or spin–orbit coupling. The free electrons' damping isn't calculated, but taken as 0.1 eV. The transitions between bands are smeared by 0.1 eV, and their lifetimes, which would smooth peaks and dips, are left out.", "A reflectance is a flat surface's at normal incidence, and the colour is that of its mirror reflection in daylight. They and ε are means over polarisations. The film is free-standing and has that mean ε, and the sunlight is AM1.5G. The sphere is far smaller than the wavelength, and a value for a range is a mean over photon energy. The dip is the lowest clear local minimum from 390 to 750 nm, and its place is only rough.", "r²SCAN puts the filled d bands of Ag too high, so any transitions from them begin too low, in a true metal by some tenths of an eV.", "The lowest plasmon is taken as the first energy at which ε₁ rises through zero with an ε₂ under 2, or under 5 if that zero is sharp. The strongest peak of energy loss can lie far higher. Over 8 eV ε₁ often grazes zero, so the plasmon can be many eV wide, and another zero could have counted. Its energy hasn't been tested against measurement."], "caution": "The crystal's structure or ground state is in some doubt; see the notes after the results.", "values": {"unscreened_plasma_energy_of_free_electrons_eV": 2.43, "least_unscreened_plasma_energy_over_polarisations_eV": 1.28, "polarisation_of_plasmon_and_onset": "in the direction in which the crystal conducts best", "lowest_plasmon_eV": 10.19, "interband_onset_eV": null, "reflectance_percent": {"450 nm": 39, "550 nm": 41, "633 nm": 44, "650 nm": 44}, "permittivity_at_633_nm": {"ε1": 3.6, "ε2": 14}, "dip_in_reflectance": {"wavelength_nm": 450, "reflectance_percent": 39}, "interband_ε2": {"0.5 eV": 16, "0.75 eV": 19, "1 eV": 13, "1.25 eV": 13, "1.5 eV": 15, "2 eV": 13, "3 eV": 11, "5 eV": 5.8}, "colour_CIELAB": {"L*": 71, "a*": 1, "b*": 3, "C*": 3}, "sunlight_absorbed_by_an_opaque_piece_percent": 57, "daylight_through_a_10_nm_film_percent": 35, "width_of_hyperbolic_range_eV": 0.0, "absorption_of_a_small_sphere_in_water_um2_per_um3": {"400 to 700 nm": 16, "700 to 1350 nm": 5.9}, "mean_interband_ε2_from_800_to_2500_nm": 15}, "structure": {"cell": {"a": 13.167, "b": 4.779, "c": 9.793, "beta": 98.58}, "sites": [["Ba", "2a", 0, 0, 0], ["Ba", "4i", 0.3341, 0, 0.3356], ["Ag", "4i", 0.3926, 0, 0.7183], ["Sn", "4i", 0.0554, 0, 0.3865], ["Sn", "4i", 0.2808, 0, 0.9336]], "relaxed_in": "r²SCAN", "starting_structure": "a calculated one from the Alexandria database"}, "ground_state": {"method": "r²SCAN", "program": "dft", "energy_above_hull_meV_per_atom": 14, "magnetic_order": "none"}, "notes_on_the_results": {"notes": ["The free electrons' plasma energy is 2.43 eV (3.0 along b, 2.6 at 40° from c and 1.3 at 48° from a). The plasmon is given for light polarised in the direction in which the crystal conducts best. That polarisation's ε₁ first rises through zero at 0.72 eV, but with an ε₂ of 21 that is too damped to count as a plasmon. The lowest zero that is sharp, or has little loss, is the plasmon at 10.19 eV.", "For light polarised in the direction in which the crystal conducts best, the ε₂ of the transitions between bands is already over 1 at 0.3 eV, the lowest energy that is looked at, so no onset is given. A clear window, in which it stays under 1 just above the plasmon, is looked for only where the plasmon lies under 5 eV.", "At 633 nm, by axis, ε is −0.15 + 18i at 27° from c, 2.0 + 16i along b and 8.8 + 7.9i at 36° from a. Depending on the polarisation, the reflectance runs from 33 to 52%, a contrast of 19 points.", "The absorption of a small sphere of it in water has no strong, clear peak between 0.5 and 5 eV, but rises to 81 μm² per μm³ by 5 eV. The sphere's plasmon needs ε₁ near −3.5 and a small ε₂.", "From 2.64 eV to 5.58 eV, ε₁ is negative for one polarisation and positive for another, and that is the widest of several such stretches. But to count as hyperbolic it has to be larger in size than ε₂ in both, and no such range is 0.05 eV wide. Within that stretch it comes nearest at 3.92 eV, where ε is −3.2 + 7.5i at 29° from c and 5.7 + 8.4i at 38° from a.", "The remaining notes are on the crystal's structure and ground state.", "The crystal's relaxation moved far from the starting structure."]}, "run_times": {"this_property": ["r²SCAN single point with independent-particle optics (9 atoms, 200 k-points, 100-point k-mesh for the optics, 160 bands, k·p interpolation between the k-points): 3.0 min on 4 vCPUs (AMD EPYC)."]}}